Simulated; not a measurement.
{"film": "amorphous In–Nb oxide (In:Nb = 5:1)", "defect": "one added H", "series": "Added H atoms in amorphous In–Nb oxide (In:Nb = 5:1), from site to site", "method": "Plane-wave PAW DFT in our DFT code, at the one k-point (¼, ¼, ¼) and at the film's own fixed lattice. r²SCAN found the structures, with the middle of a smooth cutoff at 330 eV in the searches and then at 540 eV. HSE06, DD-PBE0 and HISS are single points at those structures, at 510 eV. DD-PBE0 has 1/ε∞ = 0.242 of exact exchange, by the film's calculated ε∞, and HISS is a double range-separated hybrid. An even number of electrons was relaxed without spin, and then tested for a lower magnetic state in r²SCAN, but in the hybrids' single points only at saddles with a narrow gap, and where Nb has about a fifth or more of r²SCAN's highest filled level. \"HSE06, relaxed\" is no single point, but has each structure converged again in HSE06. At each charge DFT relaxed starting structures about the site, and for a full shell that stayed there a learned potential proposed more. The lowest form at the site was taken, which needn't be the lowest in the cell. Where hops were searched, it then settled, step by step, into any lower minimum that it reaches with its electrons kept, either over less than 0.2 eV or, if that minimum is no hop away, by a way no higher than its lowest hop. Values are for the settled form unless they say otherwise. No search was made for single electrons on one or two Nb ions, which r²SCAN may not hold. H was searched throughout one sphere, of radius 3.5 Å about an O, so its forms lie at different places. At +1 it's a hydroxyl. At −1 it was searched as H⁻ on metal, and separately as a hydroxyl beside two electrons that metals trap within 4.2 Å of the H, and a level takes the lower of those in each method unless it says otherwise. That second search mostly began by drawing two metals together as the O between them made way, or by making room for a lone pair on any Sn, Sb or Ge. It had no learned potential, hops or settling, so how fast its form arises is unknown, and charge 0 wasn't started from it. A formation energy has the Fermi level at the conduction edge, counts O from ½O₂ and H from ½H₂ at rest, and has Kumagai and Oba's correction for a charge's images. A level (q/q′) is the Fermi level at which those charges tie. Levels are counted from the same method's conduction edge in the perfect cell, with its atoms at rest, so a negative one is in the gap and a positive one in the band. That edge is at Γ, from a 2×2×2 mesh. Electrons that spread over more than a quarter of the atoms are the band's, and give no value. Atoms' shares and charges, lengths and harmonic wavenumbers are r²SCAN's. A free energy adds the ideal gas and three modes for each atom that comes or goes, and no other change in the film's vibrations or edges. To see whether the glass itself had relaxed, each full shell's form was undone, with any missing O put back in the best of up to 25 holes. A form one hop away wasn't, and may include such a gain. It's the end of one of the lowest few hops, and others may end lower. A metal counts as bonded to O and to H within 2.65 and 2.45 Å for In and 2.65 and 2.35 Å for Nb. A bond to O is broken or made if it passes that by 0.15 Å on both sides. Coordinates are in Å from the O, the vacant site, the H or the middle of two H.", "film's_making": "The film is modelled by 6 cubic and periodic cells of 160 atoms, with no surface and no hydrogen of their own. They're fully oxidised (In at +3, Nb at +5), so no cation dopes them, and they have no carriers. A learned potential cooled each from a melt, at 30 K/ps from 1,900 to 700 K, at no pressure. Its cations began mixed at random, and cells so small can't show whether they would separate. r²SCAN relaxed the cells to zero pressure, though a cube keeps a shear stress, mostly of 1 to 2 GPa, and aged them: it put a vacancy (neutral, and +2) or a proton at each O, or a hydride beside each metal atom, relaxed, undid that and relaxed again, and kept forms that were over 0.04 eV lower with no O–O or metal–metal bond. A wider search can still find lower ones. A sputtered or ALD film isn't made so, and its structure may differ.", "known_errors": "A random sample of defects was repeated, across some tens of amorphous oxides of In or Sn with various other cations. At the same structures, 34 r²SCAN levels differed in VASP by 0.03 eV, and 70 formation energies by 0.05 (root mean squares; 2 and 4% of the gap). From each method's conduction edge, 136 levels lay on average 0.53 eV higher in r²SCAN than in the RPA with G₀W₀'s edge, and 0.38 higher in HSE06 (20 and 14% of G₀W₀'s gap). DD-PBE0's and HISS's differed from the RPA's by 2 and 4% of it (root mean squares), though their gaps are 19 and 23% wider. None of those was a one-electron level, or that of a hydroxyl's own search. At 16 sites in ten oxides with other cations than In, Ga and Zn, about 50% more starts were added to r²SCAN's search for a hydroxyl at −1. Fourteen kept their energy within 0.05 eV. One came out 0.09 eV higher, and one 0.74 lower, which lowers its level by about a third of r²SCAN's gap. The following tests are of the same methods in amorphous In–Ga–Zn oxides. At 34 sites r²SCAN's search was repeated with twice the effort and another seed. Of their 60 forms, 49 kept their energy within 0.05 eV. Seven came out lower, by up to 0.4 eV (about 30% of r²SCAN's gap), and four higher, by up to 0.75. Forms in five compositions were relaxed again in cells eight times as large, in r²SCAN at the lower cutoff and with no new search. Some bare vacancies then gave their electrons to the band, and fell by 0.4 to 1.5 eV (30% of r²SCAN's gap or more), so the small cell can hold forms that a film wouldn't. They were all three neutral ones whose filled level lay within 0.3 eV of the conduction edge, three of 13 from there to 0.7, and seven of nine at +1 within 0.6, but none of 13 deeper forms. With electrons kept at the defect, 39 levels moved by 0.05 eV (root mean square; 4% of that gap), and 81 formation energies by 0.06, but 20 others, in which more than five atoms move over 0.5 Å, by 0.18 (15%). Those tests were made before the hydroxyl was searched at −1. With about twice the starts its energy stayed within 0.05 eV at 17 of 24 sites, fell at six, by up to 0.3 eV (about 25% of r²SCAN's gap), and rose at one, by 0.4. A site then also starts from the whole cell's other minima, which lowered about one in eight, by a median of 0.3 eV and up to 1.2. Others may be missed by as much. In cells eight times as large, 20 forms with two electrons trapped beside one H were relaxed again too. Five of the nine whose filled level lay over r²SCAN's conduction edge or within 0.3 eV of it gave them to the band, but none of 11 deeper ones. With their electrons kept, their levels moved by 0.05 eV (root mean square; 3% of r²SCAN's gap). With the hydroxyl, 13 r²SCAN levels differed in VASP by 0.02 eV (2% of the gap), and 11 lay on average 0.57 eV over the RPA's, HSE06's 0.36 over, DD-PBE0's 0.04 under and HISS's 0.06 over (19, 12, 1 and 2% of G₀W₀'s gap). The correction for images puts its whole charge at the H, which by a model of two point charges lowers its level by about 0.02 eV.", "lab_check": "Nothing that this method gives for defects in this film has been checked against measurements. Against six measured amorphous oxides with Sn or Mg, HSE06's gaps were on average 31% too narrow, and HISS's and DD-PBE0's 12 and 15% off (root mean squares). What follows is of the same method in oxides of In, Ga and Zn alone. We found no measured thermodynamic level or formation energy of this defect in an amorphous film, so those and their trends with composition are unchecked. r²SCAN and HSE06 make H a shallow donor in crystalline ZnO, In₂O₃ and β-Ga₂O₃, as H or muonium is observed to be, while DD-PBE0 and HISS put its (+1/−1) level 0.3 eV under β-Ga₂O₃'s conduction edge. In dense amorphous InGaZnO₄ each method makes the lowest H⁺ stabler than the lowest H⁻ up to the conduction edge, in all eight cells, and in HSE06 no neutral atom was stable at any of 58 sites, as measured carriers and muons imply. A hydroxyl beside two trapped electrons, which was searched after that check, is stabler than the cell's lowest H⁺ at the edge in one of them in DD-PBE0 and HISS, and in none in r²SCAN or HSE06. With no bar set, H⁻'s filled level there (at the 50 or so sites where it stood out from the valence band) was on average 27% shallower in HSE06 than a measured state that grows with H but may be OH's, and 3 to 6% deeper in HISS and DD-PBE0. Five of hydrogen's harmonic wavenumbers in crystalline ZnO and In₂O₃ were 5.3% from measured ones in r²SCAN (root mean square, with the stretches' anharmonicity taken out), which just misses our bar of 5%. HSE06's gap of amorphous InGaZnO₄ is 21% under measured ones, and DD-PBE0's and HISS's are 8 to 9% over.", "cell": {"atoms": "In50 Nb10 O100", "side_Å": 12.85, "film's_density_g/cm³": 6.45}, "site": "cell 4, site 155, an O that was chosen at random, apart from its cell's others", "cell's_gap_eV": {"r²SCAN": 1.63, "HSE06": 2.6, "DD-PBE0": 3.23, "HISS": 3.49, "HSE06, relaxed": 2.67}, "calculated_static_permittivity_in_the_correction": 19.2, "charges": [{"charge": "+1", "starting_structures": "59, of which 18 went to another place or bonding", "hydrogen_is": "a hydroxyl", "hydrogen": [{"nearest_O_Å": 0.99, "next_O_Å": 1.73, "between_those_O_Å": 2.69, "nearest_O's_metals": "In at 2.18 Å (6 O), In at 2.21 Å (5 O), Nb at 2.35 Å (6 O)", "Bader_charge_e": 0.62}], "from_the_chosen_site_Å": 1.19, "film's_change": {"furthest_move": "O by 0.22 Å"}, "atoms_within_3.5_Å_xyz": "H 0.00 0.00 0.00; O 0.72 0.46 0.50; O -1.08 -0.47 -1.26; In 2.31 -0.97 0.11; O 0.76 -2.53 0.19; O 1.02 1.47 -1.97; Nb 0.74 2.58 -0.49; O -2.49 0.64 0.96; Nb -2.49 0.82 -0.84; In 0.21 0.91 2.60; O -1.25 2.44 -0.86; In -1.11 -2.63 -0.84; In -0.10 0.12 -3.10; O -0.38 -1.06 2.93; O 1.69 -1.28 -2.47; O 0.51 2.91 1.46; O -2.50 -2.27 0.64", "H's_wavenumbers_cm⁻¹": [3225, 1110, 913], "formation_energy_eV": {"r²SCAN": -0.54, "HSE06": -0.41, "DD-PBE0": -0.11, "HISS": -0.07, "HSE06, relaxed": -0.37}, "of_which_the_images'_correction_in_r²SCAN_eV": 0.08, "to_add_for_a_free_energy_eV": {"for its H, against 0.05 bar of H₂": {"100 °C": 0.44}}}, {"charge": "0", "searched_without": "any start from the hydroxyl beside trapped electrons, which with one electron may be a form too, and the lowest", "starting_structures": "2, of which 2 gave electrons to the conduction band", "no_form": "r²SCAN found none here, and the hybrids weren't tried."}, {"charge": "−1", "searched_as": "H⁻ on metal", "starting_structures": "45, of which 15 gave electrons to the conduction band and 5 went to another place or bonding", "hydrogen_is": "H on metal", "hydrogen": [{"nearest_O_Å": 2.435, "its_metals": "In at 1.76 Å (4 O), In at 1.93 Å (5 O)", "Bader_charge_e": -0.4}], "from_the_chosen_site_Å": 3.11, "film's_change": {"furthest_move": "O by 1.30 Å", "move_over_0.5_Å": "1 O", "bonds_broken": "1 In–O", "bonds_made": "1 In–O"}, "atoms_within_3.5_Å_xyz": "H 0.00 0.00 0.00; In -1.32 0.26 -1.14; In 1.89 -0.29 -0.29; O 1.69 1.74 0.12; O -0.84 -0.27 2.37; O -1.94 -1.70 -0.76; O 1.17 -2.14 -1.33; O 2.18 -0.95 1.71; In -1.95 -1.82 1.69; O -0.73 2.37 -1.96; O -2.84 1.40 -0.31; O -0.63 0.08 -3.12; O 2.17 0.07 -2.45", "H's_wavenumbers_cm⁻¹": [1790, 837, 597], "highest_filled_Kohn–Sham_level_with_over_8%_on_H,_where_near_or_over_the_valence_edge_eV": {"HSE06": -2.27, "DD-PBE0": -2.9, "HISS": -3.08, "HSE06, relaxed": -2.35}, "formation_energy_eV": {"r²SCAN": 1.4, "HSE06": 1.24, "DD-PBE0": 0.94, "HISS": 0.85, "HSE06, relaxed": 1.21}, "of_which_the_images'_correction_in_r²SCAN_eV": 0.06, "a_lower_form_one_hop_away": {"hop": "from H on metal to a hydroxyl", "barrier_in_r²SCAN_eV": 0.47, "formation_energy_eV": {"r²SCAN": 0.81, "HSE06": 0.61, "DD-PBE0": 0.32, "HISS": 0.41, "HSE06, relaxed": 0.57}}, "to_add_for_a_free_energy_eV": {"for its H, against 0.05 bar of H₂": {"100 °C": 0.31, "250 °C": 0.43}}}, {"charge": "−1", "searched_as": "a hydroxyl beside two trapped electrons", "starting_structures": "75, of which 16 went to another place or bonding, 35 gave electrons to the conduction band and 8 trapped their charge elsewhere in the film", "hydrogen_is": "a hydroxyl", "hydrogen": [{"nearest_O_Å": 1.001, "next_O_Å": 1.58, "between_those_O_Å": 2.58, "nearest_O's_metals": "In at 2.18 Å (5 O), In at 2.32 Å (4 O), Nb at 2.32 Å (6 O)", "Bader_charge_e": 0.6}], "trapped_electrons": {"of_the_highest_filled_level": "In with 4 O has 27% (and gains 0.75 e), In with 5 O has 11% (and gains 0.23 e)", "closest_of_those_metals": "In–In at 2.88 Å, against 4.03 in the perfect film"}, "from_the_chosen_site_Å": 3.28, "film's_change": {"furthest_move": "O by 1.30 Å", "move_over_0.5_Å": "2 O and 1 In", "bonds_broken": "4 In–O", "bonds_made": "1 In–O and 1 Nb–O"}, "atoms_within_3.5_Å_xyz": "H 0.00 0.00 0.00; O 0.85 0.53 0.08; O -1.31 -0.82 -0.35; In 0.07 1.82 -1.48; In -0.94 -0.67 2.06; O -1.69 1.84 -0.19; In 2.04 -1.46 0.05; O 0.80 -1.93 -1.64; O 0.46 -2.19 1.69; O 0.73 0.66 2.68; Nb -1.15 -2.15 -1.71; Nb 1.60 2.00 1.71; O 1.07 0.76 -2.94; In -2.94 0.53 -1.25; O -2.10 1.03 2.39; O -1.57 1.30 -2.76; O -0.12 3.10 1.52", "H's_wavenumbers_cm⁻¹": [2951, 1236, 1002], "trapped_electrons'_Kohn–Sham_level_eV": {"r²SCAN": -0.2, "HSE06": -0.65, "DD-PBE0": -1.26, "HISS": -1.02, "HSE06, relaxed": -0.84}, "formation_energy_eV": {"r²SCAN": 0.99, "HSE06": 0.69, "DD-PBE0": 0.42, "HISS": 0.39, "HSE06, relaxed": 0.66}, "of_which_the_images'_correction_in_r²SCAN_eV": 0.07, "to_add_for_a_free_energy_eV": {"for its H, against 0.05 bar of H₂": {"100 °C": 0.44}}, "relaxed_at_+1,_in_r²SCAN_at_the_lower_cutoff": {"over_the_form_given_at_+1_eV": 0.97, "film's_furthest_atom_from_its_first_place_Å": 1.41}}], "level_(+1/−1)_from_the_conduction_edge_eV": {"r²SCAN": 0.77, "HSE06": 0.55, "DD-PBE0": 0.26, "HISS": 0.23, "HSE06, relaxed": 0.52}, "that_level_with_each_form_at_−1_eV": {"searched as H⁻ on metal": {"r²SCAN": 0.97, "HSE06": 0.82, "DD-PBE0": 0.53, "HISS": 0.46, "HSE06, relaxed": 0.79}, "searched as a hydroxyl beside two trapped electrons": {"r²SCAN": 0.77, "HSE06": 0.55, "DD-PBE0": 0.26, "HISS": 0.23, "HSE06, relaxed": 0.52}}, "that_level_with_the_lower_forms_one_hop_away_eV": {"r²SCAN": 0.67, "HSE06": 0.51, "DD-PBE0": 0.22, "HISS": 0.23, "HSE06, relaxed": 0.47}, "stable_charge_at_the_conduction_edge,_before_any_hop": {"r²SCAN": "+1", "HSE06": "+1", "DD-PBE0": "+1", "HISS": "+1", "HSE06, relaxed": "+1"}, "those_methods_agree_on_it": true, "notes": ["In the second form at −1, in r²SCAN, the highest filled level lies over the conduction edge or within 0.3 eV of it, so in a larger cell the band may take its electrons.", "In the second form at −1, a start whose charge was trapped further off, and so doesn't count as this defect's, lay 0.2 eV lower in the search."], "note_on_the_runs": "A run of rough relaxations has up to four, with the time of all and the steps of the longest.", "run_times": ["rough r²SCAN relaxations of a search, in our DFT code, 54 runs (160 to 161 atoms): 70 to 1,887 s each on 4 vCPUs (AMD EPYC, Intel Xeon).", "relaxations with a learned potential, and not DFT, 2 runs (161 atoms): 6 s each on one shared H100.", "r²SCAN relaxation and single point, in our DFT code, 4 runs (160 to 161 atoms): 265 to 796 s each on 8 vCPUs (AMD EPYC, Intel Xeon).", "single points in HSE06, DD-PBE0, HISS, with the search for lower states, in our DFT code, 3 runs (160 to 161 atoms): 980 to 2,241 s each on 16 vCPUs (AMD EPYC, Intel Xeon).", "HSE06 relaxation and single point, in our DFT code, 3 runs (160 to 161 atoms): 419 to 611 s each on 16 vCPUs (AMD EPYC, Intel Xeon).", "r²SCAN force constants by finite differences, in our DFT code, 3 runs (161 atoms): 297 to 444 s each on 8 vCPUs (AMD EPYC, Intel Xeon).", "the molecule H₂ in each method, in our DFT code (2 atoms): 97 s on 8 vCPUs (AMD EPYC).", "single points in HSE06, DD-PBE0, HISS, with the search for lower states, in our DFT code (161 atoms): 47 s on one H100.", "HSE06 relaxation and single point, in our DFT code (161 atoms): 25 s on one H100.", "single points in r²SCAN, HSE06, DD-PBE0, HISS, with the search for lower states, in our DFT code (160 atoms): 2,338 s on 32 vCPUs (AMD EPYC).", "single points in HSE06, with the search for lower states, in our DFT code (160 atoms): 38 s on one H100."]}